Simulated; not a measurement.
{"formula": "InTeS", "space_group": "Cmcm", "property": "plasma frequency and Fermi velocity", "method": {"name": "r²SCAN+rVV10", "program": "The DFT code and BoltzTraP2 26.3.1", "known_error": "In our tests on 28 metals, its plasma frequencies missed the measured ones by 13% in the median and were mostly too high, most of all in the magnets Fe and FeSn, at 1.7 and 2.6 times the measured."}, "notes": ["BoltzTraP2 interpolated the bands from 4170 irreducible k-points. The sums over the Fermi surface are at 300 K, without spin–orbit coupling. The plasma frequency is Drude's, unscreened. All electrons are taken to have one mean free path λ, which isn't calculated. Correlations that make electrons heavier are left out."], "structure": {"cell": {"a": 3.977, "b": 14.038, "c": 5.622}, "sites": [["In", "4c", 0, 0.1796, 0.25], ["Te", "4c", 0, 0.522, 0.25], ["S", "4c", 0, 0.7992, 0.25]], "relaxed_in": "r²SCAN+rVV10", "starting_structure": "a calculated one from the Alexandria database"}, "values": {"plasma_frequency_eV": 3.89, "rms_fermi_velocity_1e5_m_per_s": 10.1, "resistivity_times_mean_free_path_1e-16_ohm_m2": 38.6, "lowest_plasma_frequency_eV": 0.71, "highest_plasma_frequency_eV": 6.31, "resistivity_times_mean_free_path_along_best_axis_1e-16_ohm_m2": 17.2, "resistivity_times_mean_free_path_along_worst_axis_1e-16_ohm_m2": 451}, "ground_state": {"method": "r²SCAN+rVV10", "program": "dft", "energy_above_hull_meV_per_atom": 84, "magnetic_order": "none"}, "notes_on_the_results": {"notes": ["The plasma frequency is 6.31 eV along c, 2.28 along a and 0.71 along b, with a root mean square of 3.89. On their own k-mesh, these sums have 0.15 states per eV and atom at the Fermi level.", "The resistivity times λ is 17.2 × 10⁻¹⁶ Ω m² along c, 57.7 along a and 451 along b, with a harmonic mean of 38.6."]}, "run_times": {"this_property": ["r²SCAN+rVV10 single point with band energies (6 atoms, 320 k-points, bands at 99 k-points): 21 s on 4 vCPUs (AMD EPYC).", "r²SCAN+rVV10 single point with band energies, 9 runs (6 atoms, 320 k-points): from 9 s (bands at 320 k-points) to 35 s (bands at 1,530 k-points) on 16 vCPUs, summing to 2.3 min.", "BoltzTraP2, band interpolation and Boltzmann transport, 4 runs (6 atoms, 2 bands): from 4 s (99 irreducible k-points) to 11 s (1,530 irreducible k-points) on 4 vCPUs (Intel Xeon), summing to 24 s.", "BoltzTraP2, band interpolation and Boltzmann transport (6 atoms, 2 bands, 4,170 irreducible k-points): 54 s on 32 vCPUs (Intel Xeon).", "Together these used 69 vCPU-minutes."]}}